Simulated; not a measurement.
{"material": "amorphous SiO₂/largely crystalline HfO₂ with an oxide layer of 75% Ta and 25% Pm", "family": "dipole layers between amorphous silica and largely crystalline hafnia", "design": {"dopant": "Pm", "codopant": "Ta", "share": 75}, "added_cations_1e14_per_cm2": {"Pm": 1.81, "Ta": 5.44}, "method": "Learned potentials made this structure. NEP89 quenched the two films, and PET-MAD relaxed them, and then, with every mass set to 25 u, melted the middle of the stack at 5000 K, held it at 3200 K for 4.5 ps, cooled it to 1400 K in 9 ps and then to 100 K, and relaxed it. r²SCAN in our DFT code at 500 eV (PAW, Γ point, dipole correction) then relaxed it for up to 12 steps, towards 0.12 eV/Å. Atoms tagged 0 stayed where the potentials put them, and those tagged 2 moved as one body. The undoped stacks' and crystalline oxides' values were calculated beforehand in our DFT code, with the same PAW files. A threshold shift is the vacuum step of a blank, which is the same stack with a layer of HfO₂, less this stack's. The learned potential is poor for open 4f shells, so it melted La in place of Pm, and only the DFT relaxation tells the two apart. There Pm is trivalent, with its 4f electrons held in the core, so their levels are left out of the gap.", "check_against_measurements": "This method missed its check: for six elements, differences between mean shifts were 0.32 V off, where 0.25 was allowed and predicting no change gives 0.44. That supports a large change's direction, and not its size. The other quantities are unchecked. No measured shift was compared for Pm.", "limits": "There is no silicon channel, gate metal or fixed charge, and the layer was put at the interface by hand. The potentials have no explicit long-range electrostatics. PET-MAD's energies favour large dipoles more than r²SCAN's do, so it probably exaggerates differences between layers. The slab's free faces can set its gap. The melt's height is fixed by an assumed volume for each oxide, which the added thickness mostly repeats.", "note": "This is one small glass. Its step scatters from glass to glass by 0.6 to 1.2 V, depending on the layer, so only the mean of many is a prediction. A state's shares are as our DFT code divides it among the atoms, and another division would give other shares.", "caution": "Some of these results are doubtful; see the notes after them.", "zero_of_the_shifts": "The blank only adds HfO₂ to HfO₂, which should shift nothing, yet its vacuum step lies 0.26 ± 0.05 V from that of the stack with no layer, for an unknown cause. So the zero of these shifts is unsure by about that much, and those from the blank were mostly more negative than the measured ones. This layer's mean shift is negative from the blank and positive from the stack with no layer, so the calculation doesn't show which way it moves a threshold.", "threshold_shift_of_all_cells_V": {"mean": -0.23, "standard_error": 0.068, "cells": 128, "mean_from_the_stack_with_no_layer": 0.035}, "r2SCAN": {"vacuum_step_hafnia_less_silica_eV": -0.852, "slab_gap_eV": 3.527, "highest_filled_state_shares": {"O": 0.95, "Si": 0.0, "Hf": 0.04, "Ta": 0.0, "Pm": 0.0}, "lowest_empty_state_shares": {"O": 0.37, "Si": 0.01, "Hf": 0.07, "Ta": 0.54, "Pm": 0.01}, "threshold_shift_V": -0.737, "largest_force_left_eV_per_angstrom": 0.089, "dopants": {"Pm": {"effective_coordination_number": 5.1, "oxygen_bond_angstrom": 2.321, "share_of_its_oxygens_on_Si": 0.56, "share_of_its_oxygens_on_Hf": 0.11}, "Ta": {"effective_coordination_number": 5.26, "oxygen_bond_angstrom": 1.966, "share_of_its_oxygens_on_Si": 0.3, "share_of_its_oxygens_on_Hf": 0.56}}, "Si_O_Si_bridges": 41, "oxygens_on_one_Si": 14, "O_O_bonds": 0}, "structure_from_the_learned_potentials": {"cell_angstrom": [10.5, 10.5, 29.0], "elements": "O Si O O Si O O O O O O O Si Si O O Si Si O O Si O O O O O O Si Si O Si Si O Si Si Si O Si O O O Si Si O O O O O Si Si O O Si Si O O O O O O Si O O O O Si O O O O Si O O O O Hf O O Hf O O O O O O O Hf O O O O O O Hf O O O O Hf O O O Hf Hf O O Hf Hf O O O O O O O O Hf O Hf O Hf Hf O Hf O Hf O Hf O Hf Hf O Hf O O Hf O Hf Hf O O Hf O Hf O O O O Ta O O Ta Pm O O O O O Pm O O Ta Ta O O Ta O O Ta O", "tags": "11101010001001110000010010011111101100010101111100010010000101001011001012222211221111222121212211221211112221111112122212222121211121212221121111111111111111111111111111", "positions_angstrom": [[3.471, 1.42, 11.758], [9.016, 7.775, 13.609], [8.81, 2.607, 11.698], [10.174, 3.996, 5.08], [5.022, 1.438, 11.476], [6.128, 1.006, 5.558], [5.668, 2.804, 12.161], [4.032, 7.667, 8.181], [0.287, 7.834, 7.396], [8.171, 8.088, 7.745], [1.509, 5.662, 17.657], [9.475, 1.37, 5.471], [5.433, 10.312, 6.452], [3.293, 3.822, 9.327], [10.041, 8.953, 9.701], [10.358, 1.259, 9.838], [9.619, 8.668, 8.146], [2.504, 10.096, 6.714], [2.319, 4.42, 5.458], [2.261, 8.677, 5.912], [0.765, 8.012, 5.851], [7.026, 7.058, 9.849], [1.303, 0.606, 6.341], [10.314, 9.224, 5.241], [5.708, 7.882, 11.997], [5.412, 8.695, 6.135], [7.575, 3.194, 5.382], [3.315, 9.556, 16.542], [4.664, 9.128, 11.865], [2.379, 4.967, 10.029], [6.896, 6.902, 11.456], [9.242, 2.385, 10.162], [9.862, 3.841, 9.665], [4.936, 7.294, 6.877], [5.248, 4.304, 11.549], [2.033, 1.613, 11.001], [6.409, 2.52, 7.684], [6.594, 1.3, 8.745], [6.242, 6.45, 7.324], [2.554, 2.398, 9.605], [8.523, 5.543, 8.304], [10.437, 10.295, 10.6], [10.264, 0.127, 6.125], [7.991, 1.596, 9.438], [2.478, 9.741, 15.131], [2.664, 6.544, 13.82], [8.319, 9.11, 14.276], [5.518, 1.349, 9.96], [9.132, 2.937, 5.788], [0.816, 5.0, 5.712], [6.099, 10.469, 7.935], [1.544, 0.007, 10.934], [6.217, 2.586, 6.059], [9.75, 4.507, 8.178], [1.16, 2.554, 11.952], [9.269, 3.171, 7.392], [0.504, 5.069, 7.31], [4.152, 6.164, 6.001], [0.719, 6.55, 5.148], [2.435, 7.646, 10.264], [3.755, 4.588, 6.231], [4.781, 3.971, 10.016], [2.544, 9.824, 8.306], [3.454, 4.271, 7.795], [9.473, 7.994, 16.501], [7.463, 6.754, 8.317], [5.542, 0.038, 12.248], [9.468, 10.278, 11.874], [3.888, 0.28, 6.311], [4.923, 3.544, 5.733], [3.262, 8.648, 9.244], [9.679, 10.195, 7.588], [9.1, 4.451, 16.533], [2.823, 2.428, 21.9], [0.098, 2.419, 22.095], [4.228, 7.669, 22.39], [2.856, 0.671, 23.851], [8.107, 0.671, 23.851], [0.08, 4.202, 18.421], [9.467, 6.226, 18.24], [0.091, 5.916, 22.099], [8.101, 4.17, 23.866], [1.46, 4.322, 19.884], [6.68, 4.187, 19.586], [4.259, 2.673, 18.341], [4.536, 5.872, 18.431], [9.474, 4.166, 22.39], [2.852, 4.168, 23.861], [0.417, 0.664, 23.91], [6.571, 3.816, 16.022], [2.815, 5.914, 21.903], [4.107, 8.121, 16.474], [8.065, 5.914, 21.905], [7.931, 5.965, 19.755], [8.074, 2.43, 21.905], [0.098, 9.414, 22.091], [7.268, 9.863, 17.882], [3.949, 7.586, 20.373], [1.565, 2.419, 23.482], [8.104, 7.667, 23.856], [9.106, 7.592, 20.397], [5.663, 7.674, 23.92], [5.543, 7.587, 17.857], [0.064, 0.734, 18.515], [9.968, 9.25, 18.721], [9.256, 4.195, 20.074], [4.228, 4.17, 22.39], [6.816, 2.422, 23.487], [5.344, 9.418, 22.098], [9.776, 0.181, 16.602], [9.309, 0.802, 20.141], [6.844, 7.713, 19.466], [9.154, 2.429, 18.062], [3.899, 4.151, 20.348], [7.419, 0.813, 15.593], [0.413, 7.667, 23.915], [2.445, 5.522, 15.747], [5.667, 0.67, 23.913], [9.479, 7.665, 22.387], [5.66, 4.17, 23.919], [8.168, 9.343, 19.781], [4.233, 0.672, 22.386], [2.852, 7.667, 23.858], [6.811, 5.919, 23.49], [5.349, 2.423, 22.097], [7.792, 2.451, 19.737], [5.341, 5.922, 22.104], [2.906, 9.323, 19.779], [2.822, 9.417, 21.902], [2.908, 5.877, 19.792], [0.648, 7.75, 17.784], [6.79, 0.697, 19.979], [1.564, 9.414, 23.482], [6.662, 2.278, 17.87], [8.074, 9.417, 21.903], [2.687, 2.515, 19.746], [0.41, 4.166, 23.916], [9.484, 0.666, 22.385], [6.814, 9.419, 23.484], [4.03, 0.781, 20.156], [1.472, 7.438, 15.827], [1.56, 5.914, 23.486], [4.693, 9.268, 18.747], [5.317, 0.734, 18.508], [7.019, 7.787, 16.343], [8.27, 7.334, 12.217], [2.086, 9.404, 17.695], [8.819, 6.42, 14.548], [8.058, 2.721, 16.277], [6.512, 5.326, 11.712], [6.928, 5.759, 17.682], [5.416, 4.12, 17.678], [10.399, 3.922, 13.175], [4.236, 0.34, 16.796], [1.609, 0.549, 19.789], [1.209, 2.498, 18.192], [1.634, 7.607, 19.529], [4.303, 9.34, 10.291], [7.976, 0.884, 13.094], [0.804, 5.829, 12.025], [4.129, 4.557, 16.358], [2.47, 6.134, 11.48], [8.414, 6.358, 16.476], [3.333, 8.798, 12.736], [1.275, 4.28, 15.002], [8.241, 9.695, 16.245], [0.128, 8.173, 13.474], [8.826, 2.619, 14.562], [1.925, 8.258, 14.094], [3.963, 5.066, 12.178]]}, "structure_after_r2SCAN": {"cell_angstrom": [10.5, 10.5, 29.0], "elements": "O Si O O Si O O O O O O O Si Si O O Si Si O O Si O O O O O O Si Si O Si Si O Si Si Si O Si O O O Si Si O O O O O Si Si O O Si Si O O O O O O Si O O O O Si O O O O Si O O O O Hf O O Hf O O O O O O O Hf O O O O O O Hf O O O O Hf O O O Hf Hf O O Hf Hf O O O O O O O O Hf O Hf O Hf Hf O Hf O Hf O Hf O Hf Hf O Hf O O Hf O Hf Hf O O Hf O Hf O O O O Ta O O Ta Pm O O O O O Pm O O Ta Ta O O Ta O O Ta O", "tags": "11101010001001110000010010011111101100010101111100010010000101001011001012222211221111222121212211221211112221111112122212222121211121212221121111111111111111111111111111", "positions_angstrom": [[3.528, 1.402, 11.778], [9.097, 7.928, 13.321], [8.843, 2.65, 11.614], [10.174, 3.996, 5.08], [5.068, 1.482, 11.462], [6.128, 1.006, 5.558], [5.72, 2.838, 12.142], [4.032, 7.667, 8.181], [0.287, 7.834, 7.396], [8.171, 8.088, 7.745], [1.615, 5.814, 17.371], [9.475, 1.37, 5.471], [5.433, 10.312, 6.452], [3.34, 3.82, 9.324], [10.082, 8.956, 9.684], [10.405, 1.27, 9.74], [9.619, 8.668, 8.146], [2.504, 10.096, 6.714], [2.319, 4.42, 5.458], [2.261, 8.677, 5.912], [0.765, 8.012, 5.851], [6.925, 7.054, 9.798], [1.303, 0.606, 6.341], [10.314, 9.224, 5.241], [5.749, 7.915, 11.989], [5.412, 8.695, 6.135], [7.575, 3.194, 5.382], [3.361, 9.757, 16.228], [4.777, 9.198, 11.799], [2.396, 4.945, 9.997], [6.9, 6.931, 11.401], [9.276, 2.372, 10.092], [9.901, 3.839, 9.643], [4.936, 7.294, 6.877], [5.271, 4.337, 11.539], [2.111, 1.607, 10.985], [6.409, 2.52, 7.684], [6.594, 1.3, 8.745], [6.242, 6.45, 7.324], [2.652, 2.37, 9.596], [8.523, 5.543, 8.304], [10.469, 10.326, 10.537], [10.264, 0.127, 6.125], [8.008, 1.552, 9.422], [2.408, 9.972, 14.899], [2.682, 6.705, 13.536], [8.366, 9.243, 13.989], [5.51, 1.4, 9.936], [9.132, 2.937, 5.788], [0.816, 5.0, 5.712], [6.099, 10.469, 7.935], [1.571, 0.024, 10.911], [6.217, 2.586, 6.059], [9.75, 4.507, 8.178], [1.221, 2.557, 11.892], [9.269, 3.171, 7.392], [0.504, 5.069, 7.31], [4.152, 6.164, 6.001], [0.719, 6.55, 5.148], [2.481, 7.672, 10.294], [3.755, 4.588, 6.231], [4.834, 4.011, 9.996], [2.544, 9.824, 8.306], [3.454, 4.271, 7.795], [9.537, 8.151, 16.192], [7.463, 6.754, 8.317], [5.683, 0.091, 12.17], [9.467, 10.355, 11.773], [3.888, 0.28, 6.311], [4.923, 3.544, 5.733], [3.288, 8.661, 9.244], [9.679, 10.195, 7.588], [9.141, 4.59, 16.209], [2.9, 2.581, 21.537], [0.175, 2.573, 21.731], [4.305, 7.822, 22.027], [2.933, 0.824, 23.488], [8.184, 0.824, 23.488], [0.177, 4.347, 18.099], [9.556, 6.363, 17.894], [0.168, 6.069, 21.736], [8.178, 4.323, 23.502], [1.531, 4.456, 19.562], [6.765, 4.336, 19.238], [4.352, 2.817, 17.996], [4.598, 6.03, 18.042], [9.552, 4.32, 22.027], [2.929, 4.321, 23.497], [0.494, 0.818, 23.546], [6.633, 3.943, 15.681], [2.892, 6.067, 21.54], [4.173, 8.334, 16.096], [8.142, 6.067, 21.541], [7.999, 6.114, 19.41], [8.151, 2.583, 21.541], [0.175, 9.567, 21.728], [7.319, 10.031, 17.566], [4.036, 7.724, 19.996], [1.642, 2.572, 23.119], [8.181, 7.82, 23.492], [9.176, 7.739, 20.029], [5.74, 7.827, 23.557], [5.602, 7.746, 17.49], [0.152, 0.887, 18.169], [10.038, 9.413, 18.388], [9.332, 4.346, 19.726], [4.305, 4.324, 22.026], [6.893, 2.575, 23.124], [5.421, 9.572, 21.735], [9.852, 0.329, 16.265], [9.386, 0.958, 19.787], [6.921, 7.856, 19.082], [9.244, 2.575, 17.724], [3.979, 4.316, 19.974], [7.46, 0.935, 15.284], [0.49, 7.821, 23.552], [2.497, 5.654, 15.438], [5.744, 0.824, 23.549], [9.556, 7.818, 22.024], [5.738, 4.323, 23.556], [8.233, 9.496, 19.433], [4.31, 0.825, 22.023], [2.929, 7.82, 23.494], [6.888, 6.072, 23.127], [5.426, 2.576, 21.734], [7.869, 2.603, 19.405], [5.418, 6.075, 21.74], [2.992, 9.475, 19.431], [2.899, 9.571, 21.538], [2.977, 6.03, 19.428], [0.706, 7.908, 17.491], [6.858, 0.859, 19.657], [1.641, 9.568, 23.119], [6.755, 2.421, 17.534], [8.151, 9.571, 21.54], [2.775, 2.66, 19.391], [0.487, 4.319, 23.553], [9.562, 0.82, 22.022], [6.891, 9.572, 23.121], [4.108, 0.928, 19.8], [1.554, 7.59, 15.558], [1.637, 6.067, 23.123], [4.772, 9.423, 18.389], [5.407, 0.883, 18.16], [7.097, 7.955, 16.021], [8.331, 7.435, 11.969], [2.161, 9.557, 17.402], [8.913, 6.567, 14.255], [8.134, 2.867, 15.986], [6.528, 5.368, 11.723], [6.981, 5.896, 17.317], [5.482, 4.27, 17.308], [10.434, 3.909, 12.994], [4.29, 0.534, 16.464], [1.686, 0.704, 19.447], [1.303, 2.65, 17.849], [1.696, 7.766, 19.22], [4.384, 9.364, 10.229], [7.99, 0.985, 12.935], [0.749, 5.796, 11.913], [4.183, 4.675, 15.998], [2.443, 6.115, 11.454], [8.486, 6.506, 16.155], [3.451, 9.013, 12.679], [1.289, 4.427, 14.762], [8.311, 9.834, 15.941], [0.2, 8.315, 13.176], [8.929, 2.687, 14.298], [1.968, 8.465, 13.861], [3.951, 5.024, 12.164]]}, "notes_on_the_results": {"known_limit": "Where our DFT code holds a lanthanide's 4f shell in the core, it uses pslibrary's PAW files with an added f projector. That projector was set by agreement with VASP, so a repeat in VASP isn't wholly independent. "}, "run_times": ["melt and quench of 2 cells with the learned potential PET-MAD, 64 runs (170 atoms): 2,063 to 6,745 s each on 4 vCPUs (AMD EPYC, Intel Xeon).", "r²SCAN relaxation in our DFT code, 128 runs (170 atoms): 132 to 729 s each on 16 vCPUs (AMD EPYC, Intel Xeon).", "HSE06 single point in our DFT code, 4 runs (170 atoms): 686 to 1,830 s each on 16 vCPUs (AMD EPYC, Intel Xeon)."]}